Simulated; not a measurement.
{"formula": "LaGdNi4In2", "space_group": "Pmm2", "property": "Mössbauer parameters", "of": {"nucleus": "155Gd"}, "method": {"name": "r²SCAN", "program": "dft", "known_error": "In our tests its isomer shifts missed 17 measured ones by 0.02 mm/s on average, of a range of 0.7."}, "notes": ["The parameters are for atoms at rest. Velocities are for the γ ray of 86.5 keV. The coupling is eQVzz, for the ground level's tabulated quadrupole moment Q of +1270 mb (Stone, IAEA, INDC(NDS)-0833, 2021).", "The isomer shift is against a source in SmPd₃, from the density at the nucleus by a straight line that is fitted to the measured shifts of 17 sites. Thirteen of those sites are in closely related silicides, and none is in an oxide. In our tests on three metals, Vzz was 0.4 to 1.6 times the measured one.", "Spin–orbit coupling is left out, which can move the gradients at and beside Gd and In. In our tests it moved some heavy elements' by next to nothing, and Bi's in Bi₂Se₃ by over half.", "The gradients are those of the magnetic state, whose order, uneven filling of the orbitals or slight distortion can give a site a gradient or an asymmetry that the structure's symmetry forbids.", "The remaining notes are on the crystal's structure and ground state.", "r²SCAN can choose the wrong magnetic order in a metal."], "caution": "The crystal's structure or ground state is in some doubt; see the notes after the results.", "values": {"sites": {"Gd": {"isomer_shift_mm_per_s": 0.26, "quadrupole_coupling_mm_per_s": 2.44, "Vzz_1e21_V_per_m2": 5.54, "asymmetry": 0.19, "Vzz_axis": "along a"}}}, "structure": {"cell": {"a": 4.048, "b": 5.19, "c": 7.079}, "sites": [["La", "1a", 0, 0, 0], ["Gd", "1b", 0, 0.5, 0.4642], ["Ni", "1a", 0, 0, 0.6228], ["Ni", "1b", 0, 0.5, 0.8432], ["Ni", "2h", 0.5, 0.2581, 0.7267], ["In", "1c", 0.5, 0, 0.3928], ["In", "1d", 0.5, 0.5, 0.0827]], "relaxed_in": "r²SCAN", "starting_structure": "a calculated one from the Open Quantum Materials Database"}, "ground_state": {"method": "r²SCAN", "program": "dft", "energy_above_hull_meV_per_atom": 13, "magnetic_order": "ferromagnetic", "kind_of_order_is_decided_in_this_method": false}, "notes_on_the_results": {"notes": ["No hyperfine field is given, since in our tests at Eu and Gd its contact part was 3 to 8 times the whole measured field.", "The remaining notes are on the crystal's structure and ground state.", "The magnetic order is undecided, since the lowest states are too close to rank with confidence."]}, "run_times": {"this_property": ["r²SCAN single point with electric field gradients, 2 runs (8 atoms, spin-polarised): 73 s (1,296 k-points) and 2.1 min (2,464 k-points) on 16 vCPUs (AMD EPYC)."]}}